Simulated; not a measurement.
{"material": "amorphous Hf₀.₇Ga₀.₃O₁.₈₅ on 4H-SiC", "family": "amorphous insulators on GaN and silicon carbide", "design": {"channel": "4H-SiC", "host": "Hf", "guest": "Ga", "share": 0.3, "nitrogen": 0}, "what": "one cell of amorphous Hf₀.₇Ga₀.₃O₁.₈₅", "formula": "Ga12Hf28O74", "method": "Quenched from the melt with the learned potential PET-MAD, which also gave the vibrations, and relaxed with its cell in r²SCAN (our DFT code). The gap with vibrations is from one snapshot, so its difference from the gap at rest is noisy. A gap is at Γ. It passes over one filled level for every 20 anions, and up to as many empty ones that are spread over fewer than ten atoms. The optical permittivity is from r²SCAN in VASP.", "check_against_measurements": {"summary": "Barriers for holes were compared with 18 photoemission values from three groups, mostly of simple oxides on GaN. A change of insulator within one group's values was 0.63 eV off, against 1.03 eV for predicting no change, but among the metal oxides alone it was hardly better than predicting no change. Barriers for electrons failed the same check (1.6 eV off, no better than no change), and oxynitrides, the interface's own dipole and the other properties are unchecked.", "properties": {"barrier for holes": {"bar": "missed, with an error in a change of 0.63 eV, where 0.5 was allowed and predicting no change gives 1.03", "least_change_taken_as_resolved": "0.65 eV"}}, "failed": {"barrier for electrons": "an error in a change of 1.63 eV, against a bar of 0.50 and 1.60 for predicting no change"}}, "known_limit": "Against 12 measured cases on GaN and SiC, ten of this method's conduction edges were within about 0.8 eV, as often high as low. MgO's was about 3 eV too low, and that of an oxide of Al and Ti 1.5 eV too high. So a change in the barrier for electrons between insulators was no better than predicting none.", "caveats": ["By our own rule, a cell is partly crystallised if its cations' strongest Bragg peak is over half a perfect crystal's. Glassy ones have 0.15 to 0.4 of it, and some lie between.", "The hybrid's gaps of these glasses can miss those of real films by about 2 eV either way. Silica's is 9.9 eV against a measured 8.9 (Afanas'ev and Stesmans, 2000), and MgO's barriers on GaN are 2.3 eV for holes and 0.1 for electrons, against a measured 1.2 and 2.8 (Supardan and colleagues, 2019)."], "quench_ps": 13.8, "partly_crystallised": false, "density_g_cm3": 7.996, "optical_permittivity_zz": 3.961, "gap_ev": {"r2scan": 4.289, "hse06": 5.386, "dielectric_dependent_pbe0": 6.157, "dielectric_dependent_pbe0_with_vibrations": 5.964}, "cations": {"Ga": {"anions_around": 4.417, "median_bond_angstrom": 1.884}, "Hf": {"anions_around": 6.5, "median_bond_angstrom": 2.111}}, "largest_force_left_ev_angstrom": 0.041, "structure_from_learned_potential": {"lattice_angstrom": [[11.362, 0.0, 0.0], [0.0, 11.362, 0.0], [0.0, 0.0, 11.362]], "sites_fractional": [["Hf", 0.9856, 0.8243, 0.2297], ["Ga", 0.4039, 0.0246, 0.373], ["Ga", 0.2029, 0.7351, 0.6432], ["Ga", 0.8519, 0.7641, 0.659], ["Hf", 0.7182, 0.2114, 0.9503], ["O", 0.2411, 0.0973, 0.3903], ["O", 0.0419, 0.8209, 0.4095], ["O", 0.6815, 0.2365, 0.1489], ["Hf", 0.7605, 0.9284, 0.0848], ["O", 0.6662, 0.3273, 0.8161], ["O", 0.5224, 0.7787, 0.8642], ["O", 0.1211, 0.9864, 0.5608], ["Hf", 0.278, 0.8183, 0.1507], ["O", 0.3028, 0.5287, 0.5572], ["O", 0.6476, 0.0013, 0.2274], ["O", 0.3312, 0.6603, 0.2372], ["O", 0.7464, 0.8714, 0.9098], ["O", 0.9156, 0.9938, 0.2668], ["O", 0.4103, 0.9789, 0.8215], ["Ga", 0.0328, 0.9734, 0.7045], ["O", 0.3958, 0.7545, 0.0324], ["Hf", 0.466, 0.3587, 0.8591], ["Ga", 0.0078, 0.6661, 0.4533], ["Hf", 0.1935, 0.9139, 0.4204], ["O", 0.4605, 0.5032, 0.9821], ["O", 0.3978, 0.4528, 0.3357], ["Hf", 0.9464, 0.3027, 0.7355], ["O", 0.1806, 0.6598, 0.8977], ["O", 0.977, 0.4459, 0.1252], ["Ga", 0.7081, 0.5417, 0.7353], ["O", 0.9307, 0.2265, 0.2097], ["Hf", 0.3508, 0.6202, 0.4128], ["Hf", 0.2154, 0.4872, 0.9082], ["O", 0.699, 0.6989, 0.6736], ["O", 0.609, 0.0251, 0.0155], ["O", 0.7725, 0.5175, 0.2484], ["O", 0.9068, 0.2292, 0.8881], ["Hf", 0.5556, 0.6566, 0.9908], ["O", 0.3673, 0.0782, 0.0988], ["Hf", 0.4394, 0.0783, 0.6627], ["O", 0.0864, 0.3392, 0.6358], ["Hf", 0.7954, 0.5169, 0.433], ["O", 0.7022, 0.4599, 0.5738], ["Hf", 0.9108, 0.4753, 0.9515], ["Hf", 0.4023, 0.5001, 0.16], ["O", 0.4005, 0.3122, 0.1569], ["O", 0.5457, 0.4909, 0.7326], ["O", 0.2346, 0.3157, 0.4704], ["O", 0.5347, 0.2346, 0.9737], ["Hf", 0.3314, 0.2792, 0.3293], ["Hf", 0.2614, 0.2067, 0.0643], ["O", 0.6839, 0.8823, 0.4931], ["O", 0.0993, 0.1273, 0.0609], ["O", 0.9379, 0.6425, 0.9951], ["O", 0.232, 0.4954, 0.0908], ["O", 0.5855, 0.9462, 0.68], ["Hf", 0.7276, 0.034, 0.6267], ["O", 0.3424, 0.7132, 0.7243], ["O", 0.3531, 0.8926, 0.2973], ["O", 0.1482, 0.8434, 0.7526], ["O", 0.8627, 0.6773, 0.5228], ["O", 0.7902, 0.3391, 0.3793], ["O", 0.9339, 0.8599, 0.0585], ["O", 0.0195, 0.1861, 0.4237], ["O", 0.5956, 0.1506, 0.5738], ["O", 0.4687, 0.1585, 0.3174], ["O", 0.7943, 0.0843, 0.4624], ["O", 0.7971, 0.8096, 0.2519], ["Hf", 0.0584, 0.7938, 0.9255], ["Hf", 0.5327, 0.1418, 0.138], ["Hf", 0.8143, 0.3501, 0.1922], ["O", 0.8568, 0.4634, 0.7718], ["O", 0.9685, 0.6498, 0.2885], ["O", 0.2594, 0.7621, 0.4867], ["O", 0.0596, 0.4162, 0.8739], ["O", 0.7805, 0.3771, 0.0152], ["O", 0.6702, 0.6489, 0.392], ["Ga", 0.9756, 0.095, 0.9599], ["Hf", 0.3366, 0.821, 0.8682], ["Hf", 0.1389, 0.4617, 0.5225], ["Hf", 0.0556, 0.1238, 0.2535], ["O", 0.9235, 0.74, 0.8014], ["O", 0.0133, 0.9692, 0.8684], ["O", 0.1357, 0.9381, 0.2407], ["O", 0.8298, 0.0803, 0.0307], ["O", 0.5515, 0.598, 0.1662], ["O", 0.8141, 0.2478, 0.6221], ["O", 0.28, 0.139, 0.6655], ["O", 0.121, 0.7261, 0.1396], ["O", 0.1735, 0.5414, 0.3593], ["O", 0.2127, 0.8781, 0.9887], ["Hf", 0.1506, 0.1722, 0.5616], ["Ga", 0.6266, 0.7323, 0.5264], ["Ga", 0.6975, 0.6625, 0.2287], ["Hf", 0.7576, 0.9559, 0.3515], ["O", 0.0926, 0.6285, 0.5942], ["O", 0.8781, 0.9254, 0.649], ["O", 0.4698, 0.2599, 0.7125], ["O", 0.2989, 0.3117, 0.9303], ["O", 0.1912, 0.2537, 0.2246], ["O", 0.3319, 0.4735, 0.7821], ["O", 0.4, 0.9804, 0.5232], ["Ga", 0.4148, 0.5734, 0.6728], ["Ga", 0.8681, 0.2262, 0.4604], ["O", 0.97, 0.4836, 0.4595], ["O", 0.7059, 0.5978, 0.8964], ["Ga", 0.8096, 0.7225, 0.9256], ["Hf", 0.0926, 0.5561, 0.1998], ["Hf", 0.6343, 0.3088, 0.6482], ["Hf", 0.5942, 0.9442, 0.8547], ["O", 0.4823, 0.6585, 0.5317], ["O", 0.7032, 0.0922, 0.8009], ["O", 0.0198, 0.1395, 0.6894], ["O", 0.6936, 0.7416, 0.0766]]}, "structure_after_r2scan": {"lattice_angstrom": [[11.346, 0.011, -0.121], [0.011, 11.088, -0.128], [-0.121, -0.128, 11.588]], "sites_fractional": [["Hf", 0.9872, 0.8243, 0.2249], ["Ga", 0.4103, 0.0207, 0.3788], ["Ga", 0.2042, 0.7423, 0.6381], ["Ga", 0.8591, 0.7611, 0.6549], ["Hf", 0.7118, 0.2099, 0.9496], ["O", 0.2465, 0.0981, 0.3967], ["O", 0.0367, 0.8289, 0.4045], ["O", 0.6745, 0.2409, 0.1566], ["Hf", 0.7611, 0.9292, 0.0859], ["O", 0.6627, 0.3288, 0.8202], ["O", 0.5164, 0.7746, 0.8666], ["O", 0.1233, 0.9843, 0.5628], ["Hf", 0.2789, 0.8235, 0.1484], ["O", 0.3002, 0.5319, 0.5549], ["O", 0.6461, 0.0001, 0.2259], ["O", 0.3247, 0.655, 0.2357], ["O", 0.746, 0.8642, 0.9139], ["O", 0.9081, 0.9975, 0.2564], ["O", 0.413, 0.9794, 0.8201], ["Ga", 0.0384, 0.9741, 0.709], ["O", 0.3963, 0.7591, 0.0357], ["Hf", 0.4662, 0.357, 0.8589], ["Ga", 0.0028, 0.6704, 0.4453], ["Hf", 0.192, 0.9164, 0.4202], ["O", 0.4526, 0.5044, 0.9822], ["O", 0.4025, 0.4508, 0.336], ["Hf", 0.9514, 0.3052, 0.7364], ["O", 0.1895, 0.6637, 0.8981], ["O", 0.9834, 0.4473, 0.1222], ["Ga", 0.7055, 0.5425, 0.7378], ["O", 0.9307, 0.2346, 0.2113], ["Hf", 0.3515, 0.6184, 0.4122], ["Hf", 0.2213, 0.4855, 0.9061], ["O", 0.7048, 0.7001, 0.6733], ["O", 0.612, 0.0272, 0.0128], ["O", 0.7764, 0.5238, 0.2544], ["O", 0.9093, 0.2404, 0.8906], ["Hf", 0.5543, 0.6595, 0.9956], ["O", 0.3637, 0.0716, 0.0969], ["Hf", 0.4405, 0.0736, 0.6649], ["O", 0.0814, 0.3443, 0.6293], ["Hf", 0.7874, 0.5171, 0.436], ["O", 0.7016, 0.4588, 0.5764], ["Hf", 0.9157, 0.4613, 0.9564], ["Hf", 0.4038, 0.4951, 0.1605], ["O", 0.4008, 0.3046, 0.1596], ["O", 0.5444, 0.4896, 0.7306], ["O", 0.237, 0.3159, 0.473], ["O", 0.5332, 0.2359, 0.9758], ["Hf", 0.3311, 0.2767, 0.3337], ["Hf", 0.2611, 0.2072, 0.0652], ["O", 0.6819, 0.8857, 0.49], ["O", 0.0961, 0.1317, 0.0637], ["O", 0.9374, 0.6378, 0.9846], ["O", 0.2334, 0.4854, 0.0862], ["O", 0.5902, 0.9345, 0.6805], ["Hf", 0.7282, 0.0291, 0.6242], ["O", 0.3408, 0.7159, 0.7224], ["O", 0.3533, 0.8894, 0.2992], ["O", 0.1536, 0.8486, 0.7545], ["O", 0.8584, 0.6838, 0.5136], ["O", 0.786, 0.3368, 0.3805], ["O", 0.9331, 0.8586, 0.0577], ["O", 0.0196, 0.1856, 0.4235], ["O", 0.5958, 0.1461, 0.5748], ["O", 0.4696, 0.1548, 0.3181], ["O", 0.7994, 0.08, 0.4654], ["O", 0.8021, 0.8036, 0.2574], ["Hf", 0.0594, 0.7952, 0.9287], ["Hf", 0.5311, 0.1398, 0.1394], ["Hf", 0.8081, 0.3532, 0.1951], ["O", 0.8536, 0.4646, 0.7767], ["O", 0.981, 0.6497, 0.2822], ["O", 0.2583, 0.7637, 0.4848], ["O", 0.0647, 0.4147, 0.869], ["O", 0.7773, 0.3764, 0.0207], ["O", 0.6584, 0.6488, 0.3941], ["Ga", 0.9736, 0.1009, 0.9603], ["Hf", 0.3331, 0.8206, 0.8703], ["Hf", 0.1355, 0.4641, 0.5173], ["Hf", 0.0532, 0.1278, 0.2524], ["O", 0.9311, 0.7383, 0.7952], ["O", 0.0108, 0.9706, 0.8701], ["O", 0.1344, 0.9421, 0.2409], ["O", 0.8292, 0.0849, 0.0274], ["O", 0.5537, 0.5875, 0.1666], ["O", 0.8154, 0.2456, 0.6252], ["O", 0.2823, 0.1386, 0.6654], ["O", 0.1223, 0.7266, 0.1308], ["O", 0.1778, 0.5328, 0.3577], ["O", 0.2115, 0.884, 0.9892], ["Hf", 0.1531, 0.1737, 0.5631], ["Ga", 0.6231, 0.7362, 0.5307], ["Ga", 0.6909, 0.6665, 0.2345], ["Hf", 0.7574, 0.955, 0.349], ["O", 0.0891, 0.6378, 0.5858], ["O", 0.8827, 0.9263, 0.6506], ["O", 0.472, 0.2555, 0.7135], ["O", 0.3014, 0.3059, 0.9295], ["O", 0.1927, 0.2531, 0.2278], ["O", 0.331, 0.4698, 0.7784], ["O", 0.4036, 0.9744, 0.5241], ["Ga", 0.4123, 0.5725, 0.672], ["Ga", 0.8683, 0.2271, 0.4636], ["O", 0.9661, 0.4883, 0.453], ["O", 0.6981, 0.6019, 0.897], ["Ga", 0.8158, 0.7167, 0.9074], ["Hf", 0.1049, 0.5547, 0.1979], ["Hf", 0.6351, 0.3075, 0.6529], ["Hf", 0.5951, 0.9395, 0.8523], ["O", 0.4806, 0.6589, 0.5363], ["O", 0.7011, 0.0909, 0.7998], ["O", 0.0282, 0.1417, 0.6951], ["O", 0.6732, 0.7556, 0.0922]]}, "run_times": ["r²SCAN and HSE06 on the channel's crystal in our DFT code (8 atoms): 8 s on 16 vCPUs (Intel Xeon).", "melt, quench and vibrations of the glass with PET-MAD, 6 runs (114 atoms): 1,248 to 3,515 s each on 4 vCPUs (AMD EPYC, Intel Xeon).", "r²SCAN relaxation of the glass in our DFT code, 6 runs (114 atoms): 141 to 385 s each on 16 vCPUs (AMD EPYC).", "levels of the glass in our DFT code, once with HSE06 and twice with dielectric-dependent PBE0, 6 runs (114 atoms): 635 to 1,113 s each on 16 vCPUs (AMD EPYC, Intel Xeon).", "melt and quench of the insulator on the channel with PET-MAD, 10 runs (277 atoms): 1,128 to 1,745 s each on 16 vCPUs (AMD EPYC).", "r²SCAN relaxation of the stack in our DFT code, 10 runs (373 atoms): 254 to 435 s each on 16 vCPUs (Intel Xeon)."]}